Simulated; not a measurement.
{"formula": "TaNbNiP", "space_group": "P2_1/m", "property": "relaxed structure and formation energy", "method": {"name": "r²SCAN", "program": "dft", "known_error": "On compounds other than oxides and halides in our tests, it missed measured formation enthalpies by 0.06 eV per atom and volumes by 1.6% on average. Its competing phases and elements may have used any of our builds. Put on one zero, their energies agreed within 0.13 meV per atom in nine of ten, but about one magnetic run in fifty ended in another state."}, "notes": ["A learned potential took the relaxation's first steps, and DFT finished it. No distortion of lower symmetry was looked for, except any that an order of spins or orbitals brings, so the crystal may be unstable against one.", "The values with spin–orbit coupling rest on a further run, with no atom moved. All the others leave it out.", "The hull is built from a list of measured and predicted phases of these elements, in the same method. Most of those were relaxed by a learned potential and then loosely by DFT, which in a few left the potential's cell as it was.", "In our tests the cohesive energies of 22 transition metals missed by 0.4 eV per atom on average, and a compound carries its elements' errors in proportion.", "The states at the Fermi level are averaged over about 0.1 eV.", "Our list of phases has no other structure of this formula, so none was compared."], "structure": {"cell": {"a": 5.005, "b": 3.493, "c": 6.991, "beta": 110.14}, "sites": [["Ta", "2e", 0.1908, 0.25, 0.4244], ["Nb", "2e", 0.1971, 0.25, 0.9236], ["Ni", "2e", 0.6374, 0.25, 0.7795], ["P", "2e", 0.6412, 0.25, 0.284]], "relaxed_in": "r²SCAN", "before_relaxation": {"source": "a calculated one from the Open Quantum Materials Database", "space_group": "P2_1/m", "cell": {"a": 5.031, "b": 3.514, "c": 7.019, "beta": 110.13}, "sites": [["Ta", "2e", 0.1909, 0.25, 0.4249], ["Nb", "2e", 0.1967, 0.25, 0.9221], ["Ni", "2e", 0.64, 0.25, 0.7798], ["P", "2e", 0.6415, 0.25, 0.2844]]}}, "values": {"formation_energy_eV_per_atom": -0.769, "energy_above_hull_meV_per_atom": 37, "cohesive_energy_eV_per_atom": 6.38, "band_gap_eV": 0.0, "states_at_fermi_level_per_eV_per_atom": 0.49, "unenhanced_sommerfeld_coefficient_mJ_per_K2_per_mol_of_atoms": 1.15, "density_g_per_cm3": 10.52, "volume_Å3_per_atom": 14.34, "magnetic_order": "none", "formation_energy_with_spin_orbit_eV_per_atom": -0.769, "band_gap_with_spin_orbit_eV": 0.0, "states_at_fermi_level_with_spin_orbit_per_eV_per_atom": 0.5, "dimensions_of_bonding": 3, "is_polar": false, "nearest_neighbours_Å": {"Ni–P": 2.18, "Nb–P": 2.57, "Ta–Ni": 2.58}, "neighbours": {"Ta": "3 Ni (2 at 2.58 and 1 at 2.71 Å), 4 P (1 at 2.58, 2 at 2.60 and 1 at 2.75 Å), 6 Ta (2 at 3.03, 2 at 3.39 and 2 at 3.49 Å) and 4 Nb (2 at 3.08, 1 at 3.48 and 1 at 3.51 Å)", "Nb": "3 P (2 at 2.57 and 1 at 2.73 Å), 4 Ni (2 at 2.62, 1 at 2.63 and 1 at 2.72 Å), 4 Ta (2 at 3.08, 1 at 3.48 and 1 at 3.51 Å) and 6 Nb (2 at 3.09, 2 at 3.34 and 2 at 3.49 Å)", "Ni": "2 P at 2.18 Å (106° apart), 3 Ta (2 at 2.58 and 1 at 2.71 Å) and 4 Nb (2 at 2.62, 1 at 2.63 and 1 at 2.72 Å)", "P": "2 Ni at 2.18 Å (106° apart), 3 Nb (2 at 2.57 and 1 at 2.73 Å) and 4 Ta (1 at 2.58, 2 at 2.60 and 1 at 2.75 Å)"}, "shortest_distances_of_other_pairs_Å": {"Ni–Ni": 3.49}, "lowest_mixture_of_other_formulas": [{"formula": "Nb5Ni4P4", "space_group": "I4/m", "share_of_atoms": 0.542, "formation_energy_eV_per_atom": -0.927, "structure_is_from": "the Materials Project"}, {"formula": "Ta4NiP", "space_group": "P4/nbm", "share_of_atoms": 0.375, "formation_energy_eV_per_atom": -0.634, "structure_is_from": "our own calculations"}, {"formula": "Nb2NiP", "space_group": "P2_1/m", "share_of_atoms": 0.083, "formation_energy_eV_per_atom": -0.799, "structure_is_from": "Alexandria"}], "energy_above_that_mixture_meV_per_atom": 37}, "notes_on_the_results": {"notes": ["Through its 4 P, Ta shares edges with 4 Ta and 1 Nb, and corners with 4 Ta (Ta–P–Ta 85 to 140°) and 10 Nb. Through its 3 P, Nb shares edges with 1 Ta and 2 Nb, and corners with 10 Ta and 2 Nb (Nb–P–Nb 86°). That count leaves out Ni.", "The formation energy is relative to bcc Ta, bcc Nb, ferromagnetic fcc Ni and black P (measured enthalpies usually start from red P or else from white P, which lies higher).", "No lower state came from starting with parallel or opposed spins."]}, "run_times": {"relaxation_and_ground_state": ["The learned potential PET-OMat, first guess at the structure, which DFT may not use (8 atoms): 9 s on 4 vCPUs (Intel Xeon).", "r²SCAN single point, 9 runs (8 atoms): from 8 s (288 k-points, light settings) to 21 s (270 k-points, spin-polarised, light settings) on 4 vCPUs (AMD EPYC), summing to 2.0 min.", "r²SCAN single point, 5 runs: from 12 s (8 atoms, 756 k-points) to 18 s (16 atoms, 144 k-points, spin-polarised, light settings) on 16 vCPUs (AMD EPYC), summing to 76 s.", "r²SCAN relaxation (8 atoms, 324 k-points, 5 steps): 9 s on 16 vCPUs (AMD EPYC).", "r²SCAN single point with band energies (8 atoms, 378 k-points, bands at 530 k-points): 11 s on 16 vCPUs (AMD EPYC).", "r²SCAN single point with density of states (8 atoms, 144 k-points, 1,152-point k-mesh for the density of states): 10 s on 16 vCPUs (Intel Xeon).", "r²SCAN+SOC single point with density of states (8 atoms, 144 k-points, 1,152-point k-mesh for the density of states): 24 s on 16 vCPUs (AMD EPYC).", "Together these used 43 vCPU-minutes."]}}